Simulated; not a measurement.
{"formula": "Gd5Fe2B6", "space_group": "R-3m", "property": "Bader charges", "method": {"name": "r²SCAN, with Bader's analysis of the density", "program": "our DFT code", "known_error": "In our tests on over 100 crystals, our DFT code's and VASP's mean charges of an element differed by 0.01 e in the median, and by about 0.3 e at most, in perchlorates, where our DFT code's match a calculation with all the electrons."}, "notes": ["Sites are numbered by element in the order of the structure's list, and are given only where an element's atoms differ by 0.05 e or more.", "A Bader charge is not an oxidation state: in a salt it's usually smaller, and in an alloy it also counts how the atoms share the space.", "Our own script averages the atoms' charges, and gives any maximum of the density on a bond between two like atoms of a non-metal or metalloid to those atoms.", "Electrons between the atoms, as in an electride, count as an atom's unless the density has a maximum there.", "The remaining notes are on the crystal's structure and ground state.", "r²SCAN can give a metal moments that are too large, or that the real one lacks, and can choose the wrong order."], "structure": {"cell": {"a": 5.421, "c": 23.984}, "sites": [["Gd", "3a", 0, 0, 0], ["Gd", "6c", 0, 0, 0.2501], ["Gd", "6c", 0, 0, 0.4165], ["Fe", "6c", 0, 0, 0.1196], ["B", "18g", 0.333, 0, 0.5]], "relaxed_in": "r²SCAN", "starting_structure": "a calculated one from the Open Quantum Materials Database"}, "values": {"mean_charges_e": {"Gd": 0.86, "Fe": -0.39, "B": -0.59}, "charges_of_unlike_sites_e": {"Gd1": 0.51, "Gd2": 0.92, "Gd3": 0.99}, "mean_basin_volumes_Å3": {"Gd": 23.6, "Fe": 16.4, "B": 8.8}}, "ground_state": {"method": "r²SCAN", "program": "our DFT code", "energy_above_hull_meV_per_atom": 0, "magnetic_order": "ferrimagnetic"}, "run_times": {"this_property": ["Our DFT code, r²SCAN single point with Bader charges (13 atoms, 784 k-points, spin-polarised): 55 s on 16 vCPUs (AMD EPYC)."]}}